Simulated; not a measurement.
{"series": "Core levels after adsorption of AcOH on the bare (100) faces of cubic nitrides and carbides", "what_changes": "the compound", "about": "These values are gathered from the members' own records, and the series may have further members that aren't given here. A pair of members is compared in the methods that have both. The methods disagree on it if two put it in opposite orders, each by more than any stated margin, and it's otherwise too close to tell if one is within that margin. Signs are counted likewise. A percentage is null where the mean size is within the margin. Agreement between methods doesn't show that they're right.", "quantities": [{"quantity": "O 1s binding energy from the Fermi level, in eV", "methods_and_checks": ["Plane-wave PAW DFT in VASP 6.6.1, as the difference of total energies with and without a core hole, corrected on a surface for the hole's periodic images. Each functional takes the same structure, which r²SCAN+rVV10 in our DFT code relaxed, mostly from a learned potential's proposal. Each element's binding energies are tied to one measured line, so the functionals' agreement on their size shows little, and it's their changes between members that test them. The runs have a frozen core, and on our test molecules r²SCAN's 2p shifts of Al, Si, P and S were on average 6 to 7% larger than all-electron PySCF's, by up to 0.6 eV, and some metals' were off by as large a share or more. A small shift whose initial- and final-state parts nearly cancel can be off by a larger one. A member with unlike atoms of an element gives the sort that its note names. Unless the quantity names an element, that atom can be of another element from one member to the next, as the one that binds comes first. Outside metals each face has its own zero, its vacuum level, so a change of binding energy between faces includes that of their potentials, and spectra wouldn't show it as it stands. Members can differ in their site and coverage, and their own records have the known errors."], "members": [{"member": "bare TiN(100)", "note": "1s of O in AcOH, bonded to C, and to Ti of the surface; its sort is unchecked against measurements", "r²SCAN": 532.73, "RPBE": 532.52, "PBEsol": 532.65}, {"member": "bare cubic TaN(100), distorted", "note": "1s of O in AcOH, bonded to C, and to Ta of the surface; its own record has a doubt; its sort is unchecked against measurements. Here the slab is probably too thin or too distorted, so Ta's lines may be off by 0.8 eV, which can be most of a shift, and others are less sure.", "r²SCAN": 531.81, "RPBE": 531.77, "PBEsol": 531.85}], "agreement": {"margin": 0.1, "all methods": {"on_each_member's_sign": {"agree": 2, "disagree": 0}, "on_each_pair's_order": {"agree": 1, "disagree": 0}}, "RPBE against r²SCAN": {"on_each_member's_sign": {"agree": 2, "disagree": 0}, "on_each_pair's_order": {"agree": 1, "disagree": 0}, "mean_difference": -0.125, "mean_absolute_difference_as_percent_of_the_mean_size": 0.0, "mean_absolute_difference_in_changes_between_members_as_percent_of_their_mean_size": 18.5}, "PBEsol against r²SCAN": {"on_each_member's_sign": {"agree": 2, "disagree": 0}, "on_each_pair's_order": {"agree": 1, "disagree": 0}, "mean_difference": -0.02, "mean_absolute_difference_as_percent_of_the_mean_size": 0.0, "mean_absolute_difference_in_changes_between_members_as_percent_of_their_mean_size": 13.0}}}, {"quantity": "shift from free AcOH's O bonded to C, in eV", "methods_and_checks": ["Plane-wave PAW DFT in VASP 6.6.1, as the difference of total energies with and without a core hole, corrected on a surface for the hole's periodic images. Each functional takes the same structure, which r²SCAN+rVV10 in our DFT code relaxed, mostly from a learned potential's proposal. Each element's binding energies are tied to one measured line, so the functionals' agreement on their size shows little, and it's their changes between members that test them. The runs have a frozen core, and on our test molecules r²SCAN's 2p shifts of Al, Si, P and S were on average 6 to 7% larger than all-electron PySCF's, by up to 0.6 eV, and some metals' were off by as large a share or more. A small shift whose initial- and final-state parts nearly cancel can be off by a larger one. A member with unlike atoms of an element gives the sort that its note names. Unless the quantity names an element, that atom can be of another element from one member to the next, as the one that binds comes first. Outside metals each face has its own zero, its vacuum level, so a change of binding energy between faces includes that of their potentials, and spectra wouldn't show it as it stands. Members can differ in their site and coverage, and their own records have the known errors."], "members": [{"member": "bare TiN(100)", "note": "1s of O in AcOH, bonded to C, and to Ti of the surface; counted from free AcOH's O bonded to C; its sort is unchecked against measurements", "r²SCAN": -2.75, "RPBE": -2.95, "PBEsol": -2.7}, {"member": "bare cubic TaN(100), distorted", "note": "1s of O in AcOH, bonded to C, and to Ta of the surface; counted from free AcOH's O bonded to C; its own record has a doubt; its sort is unchecked against measurements. Here the slab is probably too thin or too distorted, so Ta's lines may be off by 0.8 eV, which can be most of a shift, and others are less sure.", "RPBE": -3.15, "PBEsol": -2.92}]}, {"quantity": "C 1s binding energy from the Fermi level, in eV", "methods_and_checks": ["Plane-wave PAW DFT in VASP 6.6.1, as the difference of total energies with and without a core hole, corrected on a surface for the hole's periodic images. Each functional takes the same structure, which r²SCAN+rVV10 in our DFT code relaxed, mostly from a learned potential's proposal. Each element's binding energies are tied to one measured line, so the functionals' agreement on their size shows little, and it's their changes between members that test them. The runs have a frozen core, and on our test molecules r²SCAN's 2p shifts of Al, Si, P and S were on average 6 to 7% larger than all-electron PySCF's, by up to 0.6 eV, and some metals' were off by as large a share or more. A small shift whose initial- and final-state parts nearly cancel can be off by a larger one. A member with unlike atoms of an element gives the sort that its note names. Unless the quantity names an element, that atom can be of another element from one member to the next, as the one that binds comes first. Outside metals each face has its own zero, its vacuum level, so a change of binding energy between faces includes that of their potentials, and spectra wouldn't show it as it stands. Members can differ in their site and coverage, and their own records have the known errors."], "members": [{"member": "bare TiN(100)", "note": "1s of C in AcOH, bonded to 2 O and C; its sort is unchecked against measurements", "r²SCAN": 287.74, "RPBE": 287.51, "PBEsol": 287.68}, {"member": "bare cubic TaN(100), distorted", "note": "1s of C in AcOH, bonded to 2 O and C, and to N of the surface; its own record has a doubt; its sort is unchecked against measurements. Here the slab is probably too thin or too distorted, so Ta's lines may be off by 0.8 eV, which can be most of a shift, and others are less sure.", "r²SCAN": 288.94, "RPBE": 288.74, "PBEsol": 288.8}], "agreement": {"margin": 0.1, "all methods": {"on_each_member's_sign": {"agree": 2, "disagree": 0}, "on_each_pair's_order": {"agree": 1, "disagree": 0}}, "RPBE against r²SCAN": {"on_each_member's_sign": {"agree": 2, "disagree": 0}, "on_each_pair's_order": {"agree": 1, "disagree": 0}, "mean_difference": -0.215, "mean_absolute_difference_as_percent_of_the_mean_size": 0.1, "mean_absolute_difference_in_changes_between_members_as_percent_of_their_mean_size": 2.5}, "PBEsol against r²SCAN": {"on_each_member's_sign": {"agree": 2, "disagree": 0}, "on_each_pair's_order": {"agree": 1, "disagree": 0}, "mean_difference": -0.1, "mean_absolute_difference_as_percent_of_the_mean_size": 0.0, "mean_absolute_difference_in_changes_between_members_as_percent_of_their_mean_size": 6.7}}}, {"quantity": "shift from free AcOH's C bonded to 2 O and C, in eV", "methods_and_checks": ["Plane-wave PAW DFT in VASP 6.6.1, as the difference of total energies with and without a core hole, corrected on a surface for the hole's periodic images. Each functional takes the same structure, which r²SCAN+rVV10 in our DFT code relaxed, mostly from a learned potential's proposal. Each element's binding energies are tied to one measured line, so the functionals' agreement on their size shows little, and it's their changes between members that test them. The runs have a frozen core, and on our test molecules r²SCAN's 2p shifts of Al, Si, P and S were on average 6 to 7% larger than all-electron PySCF's, by up to 0.6 eV, and some metals' were off by as large a share or more. A small shift whose initial- and final-state parts nearly cancel can be off by a larger one. A member with unlike atoms of an element gives the sort that its note names. Unless the quantity names an element, that atom can be of another element from one member to the next, as the one that binds comes first. Outside metals each face has its own zero, its vacuum level, so a change of binding energy between faces includes that of their potentials, and spectra wouldn't show it as it stands. Members can differ in their site and coverage, and their own records have the known errors."], "members": [{"member": "bare TiN(100)", "note": "1s of C in AcOH, bonded to 2 O and C; counted from free AcOH's C bonded to 2 O and C; its sort is unchecked against measurements", "r²SCAN": -4.81, "RPBE": -4.83, "PBEsol": -4.58}, {"member": "bare cubic TaN(100), distorted", "note": "1s of C in AcOH, bonded to 2 O and C, and to N of the surface; counted from free AcOH's C bonded to 2 O and C; its own record has a doubt; its sort is unchecked against measurements. Here the slab is probably too thin or too distorted, so Ta's lines may be off by 0.8 eV, which can be most of a shift, and others are less sure.", "r²SCAN": -3.04, "RPBE": -3.04, "PBEsol": -2.88}], "agreement": {"margin": 0.1, "all methods": {"on_each_member's_sign": {"agree": 2, "disagree": 0}, "on_each_pair's_order": {"agree": 1, "disagree": 0}}, "RPBE against r²SCAN": {"on_each_member's_sign": {"agree": 2, "disagree": 0}, "on_each_pair's_order": {"agree": 1, "disagree": 0}, "mean_difference": -0.01, "mean_absolute_difference_as_percent_of_the_mean_size": 0.3, "mean_absolute_difference_in_changes_between_members_as_percent_of_their_mean_size": 1.1}, "PBEsol against r²SCAN": {"on_each_member's_sign": {"agree": 2, "disagree": 0}, "on_each_pair's_order": {"agree": 1, "disagree": 0}, "mean_difference": 0.195, "mean_absolute_difference_as_percent_of_the_mean_size": 5.0, "mean_absolute_difference_in_changes_between_members_as_percent_of_their_mean_size": 4.0}}}, {"quantity": "shift from free AcOH's O bonded to H and C, in eV", "methods_and_checks": ["Plane-wave PAW DFT in VASP 6.6.1, as the difference of total energies with and without a core hole, corrected on a surface for the hole's periodic images. Each functional takes the same structure, which r²SCAN+rVV10 in our DFT code relaxed, mostly from a learned potential's proposal. Each element's binding energies are tied to one measured line, so the functionals' agreement on their size shows little, and it's their changes between members that test them. The runs have a frozen core, and on our test molecules r²SCAN's 2p shifts of Al, Si, P and S were on average 6 to 7% larger than all-electron PySCF's, by up to 0.6 eV, and some metals' were off by as large a share or more. A small shift whose initial- and final-state parts nearly cancel can be off by a larger one. A member with unlike atoms of an element gives the sort that its note names. Unless the quantity names an element, that atom can be of another element from one member to the next, as the one that binds comes first. Outside metals each face has its own zero, its vacuum level, so a change of binding energy between faces includes that of their potentials, and spectra wouldn't show it as it stands. Members can differ in their site and coverage, and their own records have the known errors."], "members": [{"member": "bare TiN(100)", "note": "1s of O in AcOH, bonded to H and C; counted from free AcOH's O bonded to H and C; its own record has a doubt; its sort is unchecked against measurements. With a hole in every cell the work function is under 2 eV, so the species probably draws too many electrons.", "r²SCAN": -3.65, "RPBE": -3.79, "PBEsol": -3.61}, {"member": "bare cubic TaN(100), distorted", "note": "1s of O in AcOH, bonded to H and C, and to Ta of the surface; counted from free AcOH's O bonded to H and C; its own record has a doubt; its sort is unchecked against measurements. Here the slab is probably too thin or too distorted, so Ta's lines may be off by 0.8 eV, which can be most of a shift, and others are less sure.", "r²SCAN": -3.2, "RPBE": -3.28, "PBEsol": -3.07}], "agreement": {"margin": 0.1, "all methods": {"on_each_member's_sign": {"agree": 2, "disagree": 0}, "on_each_pair's_order": {"agree": 1, "disagree": 0}}, "RPBE against r²SCAN": {"on_each_member's_sign": {"agree": 2, "disagree": 0}, "on_each_pair's_order": {"agree": 1, "disagree": 0}, "mean_difference": -0.11, "mean_absolute_difference_as_percent_of_the_mean_size": 3.2, "mean_absolute_difference_in_changes_between_members_as_percent_of_their_mean_size": 13.3}, "PBEsol against r²SCAN": {"on_each_member's_sign": {"agree": 2, "disagree": 0}, "on_each_pair's_order": {"agree": 1, "disagree": 0}, "mean_difference": 0.085, "mean_absolute_difference_as_percent_of_the_mean_size": 2.5, "mean_absolute_difference_in_changes_between_members_as_percent_of_their_mean_size": 20.0}}}, {"quantity": "shift from free AcOH's C bonded to 3 H and C, in eV", "methods_and_checks": ["Plane-wave PAW DFT in VASP 6.6.1, as the difference of total energies with and without a core hole, corrected on a surface for the hole's periodic images. Each functional takes the same structure, which r²SCAN+rVV10 in our DFT code relaxed, mostly from a learned potential's proposal. Each element's binding energies are tied to one measured line, so the functionals' agreement on their size shows little, and it's their changes between members that test them. The runs have a frozen core, and on our test molecules r²SCAN's 2p shifts of Al, Si, P and S were on average 6 to 7% larger than all-electron PySCF's, by up to 0.6 eV, and some metals' were off by as large a share or more. A small shift whose initial- and final-state parts nearly cancel can be off by a larger one. A member with unlike atoms of an element gives the sort that its note names. Unless the quantity names an element, that atom can be of another element from one member to the next, as the one that binds comes first. Outside metals each face has its own zero, its vacuum level, so a change of binding energy between faces includes that of their potentials, and spectra wouldn't show it as it stands. Members can differ in their site and coverage, and their own records have the known errors."], "members": [{"member": "bare TiN(100)", "note": "1s of C in AcOH, bonded to 3 H and C; counted from free AcOH's C bonded to 3 H and C; its own record has a doubt; its sort is unchecked against measurements. With a hole in every cell the work function is under 2 eV, so the species probably draws too many electrons.", "r²SCAN": -1.89, "RPBE": -2.16, "PBEsol": -1.89}, {"member": "bare cubic TaN(100), distorted", "note": "1s of C in AcOH, bonded to 3 H and C; counted from free AcOH's C bonded to 3 H and C; its own record has a doubt; its sort is unchecked against measurements. Here the slab is probably too thin or too distorted, so Ta's lines may be off by 0.8 eV, which can be most of a shift, and others are less sure.", "r²SCAN": -2.36, "RPBE": -2.45, "PBEsol": -2.3}], "agreement": {"margin": 0.1, "all methods": {"on_each_member's_sign": {"agree": 2, "disagree": 0}, "on_each_pair's_order": {"agree": 1, "disagree": 0}}, "RPBE against r²SCAN": {"on_each_member's_sign": {"agree": 2, "disagree": 0}, "on_each_pair's_order": {"agree": 1, "disagree": 0}, "mean_difference": -0.18, "mean_absolute_difference_as_percent_of_the_mean_size": 8.5, "mean_absolute_difference_in_changes_between_members_as_percent_of_their_mean_size": 38.3}, "PBEsol against r²SCAN": {"on_each_member's_sign": {"agree": 2, "disagree": 0}, "on_each_pair's_order": {"agree": 1, "disagree": 0}, "mean_difference": 0.03, "mean_absolute_difference_as_percent_of_the_mean_size": 1.4, "mean_absolute_difference_in_changes_between_members_as_percent_of_their_mean_size": 12.8}}}, {"quantity": "shift from the substrate's own line, of a surface atom that the species has changed, in eV", "methods_and_checks": ["Plane-wave PAW DFT in VASP 6.6.1, as the difference of total energies with and without a core hole, corrected on a surface for the hole's periodic images. Each functional takes the same structure, which r²SCAN+rVV10 in our DFT code relaxed, mostly from a learned potential's proposal. Each element's binding energies are tied to one measured line, so the functionals' agreement on their size shows little, and it's their changes between members that test them. The runs have a frozen core, and on our test molecules r²SCAN's 2p shifts of Al, Si, P and S were on average 6 to 7% larger than all-electron PySCF's, by up to 0.6 eV, and some metals' were off by as large a share or more. A small shift whose initial- and final-state parts nearly cancel can be off by a larger one. A member with unlike atoms of an element gives the sort that its note names. Unless the quantity names an element, that atom can be of another element from one member to the next, as the one that binds comes first. Outside metals each face has its own zero, its vacuum level, so a change of binding energy between faces includes that of their potentials, and spectra wouldn't show it as it stands. Members can differ in their site and coverage, and their own records have the known errors."], "members": [{"member": "bare TiN(100)", "note": "2p3/2 of surface Ti bonded to 5 N, and to O of the species; its sort is unchecked against measurements", "r²SCAN": 0.19, "RPBE": 0.15, "PBEsol": 0.16}, {"member": "bare cubic TaN(100), distorted", "note": "4f7/2 of surface Ta bonded to 5 N, and to O of the species; its own record has a doubt; its sort is unchecked against measurements. Here the slab is probably too thin or too distorted, so Ta's lines may be off by 0.8 eV, which can be most of a shift, and others are less sure.", "r²SCAN": -0.05, "RPBE": -0.11, "PBEsol": -0.13}], "agreement": {"margin": 0.1, "all methods": {"on_each_member's_sign": {"agree": 1, "disagree": 0, "too_close_to_tell": 1}, "on_each_pair's_order": {"agree": 1, "disagree": 0}}, "RPBE against r²SCAN": {"on_each_member's_sign": {"agree": 1, "disagree": 0, "too_close_to_tell": 1}, "on_each_pair's_order": {"agree": 1, "disagree": 0}, "mean_difference": -0.05, "mean_absolute_difference_as_percent_of_the_mean_size": 41.7, "mean_absolute_difference_in_changes_between_members_as_percent_of_their_mean_size": 8.3}, "PBEsol against r²SCAN": {"on_each_member's_sign": {"agree": 1, "disagree": 0, "too_close_to_tell": 1}, "on_each_pair's_order": {"agree": 1, "disagree": 0}, "mean_difference": -0.055, "mean_absolute_difference_as_percent_of_the_mean_size": 45.8, "mean_absolute_difference_in_changes_between_members_as_percent_of_their_mean_size": 20.8}}}]}